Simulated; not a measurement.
{"formula": "KSbSe2", "space_group": "P-1", "property": "relaxed structure and ground state", "method": {"name": "r²SCAN", "program": "ABINIT 10.8.3", "in_general": "The crystal is relaxed with density functional theory in ABINIT, a plane-wave PAW code, using r²SCAN, a meta-GGA functional, with spin. DFT starts from a learned potential's guess (PET-MAD or PET-OMat) where that lies near the starting structure, and from the starting structure too where the guess goes far. A few collinear magnetic orders are tried wherever a moment survives, and the relaxation keeps the starting symmetry unless such an order lowers it. All this is at 0 K, for perfectly ordered crystals, without zero-point energy, spin–orbit coupling, a Hubbard U or long-range dispersion forces. ABINIT's PAW files are the JTH set, which was made with PBE."}, "structure": {"cell": {"a": 6.54, "b": 6.522, "c": 12.517, "alpha": 98.13, "beta": 99.26, "gamma": 102.36}, "sites": [["K", "2i", 0.0562, 0.3159, 0.1501], ["K", "2i", 0.4232, 0.7336, 0.5913], ["Sb", "2i", 0.0767, 0.1982, 0.6463], ["Sb", "2i", 0.4947, 0.7772, 0.0898], ["Se", "2i", 0.0593, 0.2084, 0.4039], ["Se", "2i", 0.1043, 0.2154, 0.8763], ["Se", "2i", 0.4802, 0.8212, 0.8661], ["Se", "2i", 0.4847, 0.2529, 0.673]], "relaxed_in": "r²SCAN", "starting_structure": "a measured one from the Crystallography Open Database", "before_relaxation": {"space_group": "P-1", "cell": {"a": 6.445, "b": 6.45, "c": 12.481, "alpha": 99.25, "beta": 99.44, "gamma": 103.16}, "sites": [["K", "2i", 0.0637, 0.3241, 0.1536], ["K", "2i", 0.4159, 0.7264, 0.5868], ["Sb", "2i", 0.0792, 0.1955, 0.6512], ["Sb", "2i", 0.4912, 0.7759, 0.086], ["Se", "2i", 0.0631, 0.2142, 0.4057], ["Se", "2i", 0.1036, 0.2157, 0.8792], ["Se", "2i", 0.4758, 0.8173, 0.8646], ["Se", "2i", 0.4909, 0.2526, 0.6762]]}}, "values": {"volume_Å3_per_atom": 31.64, "density_g_per_cm3": 4.18, "formation_energy_eV_per_atom": -0.817, "band_gap_eV": 1.73, "least_direct_gap_eV": 1.73, "magnetic_order": "none"}, "measured": ["Measured at an unlisted temperature: a = 6.445 Å, b = 6.450 Å, c = 12.481 Å, α = 99.25°, β = 99.44° and γ = 103.16° (Zeitschrift für Naturforschung B 32, 1346, 1977; COD 7221206). The relaxed volume is 3.8% larger. In the measured cell, the relaxed fractional coordinates put every atom within 0.07 Å of its measured place."], "notes_on_the_results": {"notes": ["Relaxed KSbSe₂: space group P-1, 16 atoms in the primitive cell, 31.64 Å³ per atom, 4.18 g/cm³", "Neighbours: K1 and K2 have 7 Se at 3.27 to 3.92 Å. Sb1 and Sb2 have 4 Se at 2.56 to 3.03 Å [SbSe₄, with angles of 87 to 178°]. Se1 has 2 Sb at 2.56 and 3.03 Å and 4 K (3 at 3.27 to 3.35 and 1 at 3.92 Å). Se2 and Se3 have 2 Sb at 2.56 to 2.84 Å (93° apart) and 3 K at 3.35 to 3.48 Å. Se4 has 2 Sb at 2.58 and 2.99 Å (90° apart) and 4 K at 3.31 to 3.78 Å. The shortest Sb–Sb distance is 3.91 Å, K–Sb 3.94 Å and K–K 3.95 Å.", "Formation energy: −0.817 eV per atom, from bcc K (space group Im-3m), rhombohedral Sb (space group R-3m) and trigonal Se (space group P3_121).", "Magnetism: no moments survive from a start with parallel spins.", "Band gap (r²SCAN): 1.73 eV, direct, at the zone-boundary point k = (0, 0.5, 0). The conduction bands are as low at a point near k = (−0.49, 0.49, 0.2), to within 0.01 eV. Here k is in the reciprocal axes of the conventional cell."]}, "run_times": {"this_calculation": ["ABINIT, r²SCAN single point, 2 runs (16 atoms): 7.0 min (12 k-points, spin-polarised, light settings) and 8.3 min (40 k-points) on 16 vCPUs (AMD EPYC).", "The learned potential PET-OMat, finite-difference Hessian to precondition DFT's relaxation (16 atoms): 8 s on 4 vCPUs (AMD EPYC).", "ABINIT, r²SCAN relaxation (16 atoms, 12 k-points, 3 steps): 14 min on 16 vCPUs (AMD EPYC).", "ABINIT, r²SCAN single point with band energies (16 atoms, 24 k-points, bands at 180 k-points): 26 min on 16 vCPUs (AMD EPYC).", "Together these used 15 vCPU-hours."]}}